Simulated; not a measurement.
{"formula": "YInTe2", "space_group": "C2/m", "property": "spin–orbit splittings at the band edges", "method": {"name": "r²SCAN with spin–orbit coupling", "program": "dft", "known_error": "In our tests on 11 semiconductors with no atom heavier than tellurium, r²SCAN's split-off energies were typically 5% under the measured ones (in Carrier and Wei, arXiv:cond-mat/0403409), while its gaps are usually too narrow, and its spin splittings have had only one test against measurement (Sakano et al., arXiv:1205.3005)."}, "notes": ["The bands, and so the gap, were made self-consistent with spin–orbit coupling, with no atom moved.", "The crystal has an inversion, which with time reversal keeps every level twofold, so no band's spins are split.", "Coordinates of k are in the reciprocal axes of the conventional cell.", "The remaining notes are on the crystal's structure and ground state.", "Without spin–orbit coupling, a narrow gap in r²SCAN+rVV10 of a compound of Sb, Te, Hg or Tl can be too wide as well as too narrow.", "With spin–orbit coupling a gap in r²SCAN+rVV10 is usually too narrow, so it needn't be nearer the real one than the gap without."], "values": {"r²SCAN_gap_without_the_coupling_eV": 0.82, "r²SCAN_gap_with_the_coupling_eV": 0.72, "valence_top_at": "zone-boundary point k = (1, 0, 0)", "conduction_bottom_at": "zone-boundary point k = (1, 0, 0)", "valence_spin_splitting_meV": 0, "valence_spin_splitting_coefficient_α_eV_Å": 0, "conduction_spin_splitting_meV": 0, "conduction_spin_splitting_coefficient_α_eV_Å": 0}, "structure": {"cell": {"a": 16.956, "b": 4.356, "c": 7.592, "beta": 100.57}, "sites": [["Y", "4i", 0.2483, 0, 0.2505], ["In", "4i", 0.4803, 0, 0.6982], ["Te", "4i", 0.143, 0, 0.5398], ["Te", "4i", 0.3559, 0, 0.9612]], "relaxed_in": "r²SCAN+rVV10", "starting_structure": "a calculated one from the Alexandria database"}, "ground_state": {"method": "r²SCAN+rVV10", "program": "dft", "energy_above_hull_meV_per_atom": 50, "magnetic_order": "none"}, "notes_on_the_results": {"notes": ["Without the coupling, neither edge is a threefold level that lies clear of the other bands, so no split-off energy is given.", "The remaining notes are on the crystal's structure and ground state.", "Another structure of this formula, one built by analogy with a form of TlYTe₂, in space group R-3m, lies 31 meV per atom below the crystal."]}, "run_times": {"this_property": ["r²SCAN single point, 2 runs (8 atoms): 7 s (36 k-points) and 11 s (162 k-points) on 4 vCPUs (AMD EPYC).", "r²SCAN single point with band energies (8 atoms, 96 k-points, bands at 143 k-points): 11 s on 16 vCPUs (AMD EPYC).", "r²SCAN single point with band energies (8 atoms, 96 k-points, bands at 20 k-points): 8 s on 4 vCPUs (AMD EPYC).", "r²SCAN+SOC single point with band energies (8 atoms, 72 k-points, with a search for the band edges over many further k-points): 13 s on 16 vCPUs (AMD EPYC).", "Together these used 8.1 vCPU-minutes."]}}